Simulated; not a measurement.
{"property": "how strain changes a hop's barrier", "host": "SiGe ordered as zinc blende", "formula": "SiGe", "defect": "an interstitial Mn", "symbol": "Mn_i", "method": "Plane-wave PAW DFT, in a supercell of 256 sites with one k-point away from Γ, Gaussian smearing of 0.01 eV and no symmetry, at 0 K and without vibrations, dispersion or spin–orbit coupling. The starts are the lowest form and the highest saddle of the lowest path for long-range travel that a search with elastic bands had found in r²SCAN, without strain and with an older build. r²SCAN relaxed the atoms to 0.005 eV/Å without strain, and to 0.01 at each strain of the series. The saddle, to twice those forces, came from a minimum-mode search that tested its curvature and order once but not its ends, and was mostly followed by relaxations across that mode and our own Newton steps along it. HSE06 and PBEsol each moved the atoms again, without strain. Each method has its own lattice and elastic constants, and its cutoff's middle is 570 eV in r²SCAN, 390 eV in HSE06 and 390 eV in PBEsol. Each relaxed cell was searched for lower electronic states, with an open shell's net spin held. A strained one starts from the unstrained structure and magnetic order, so another form may come lower under strain. Dipoles come from the stress less the perfect supercell's, averaged over the defect's own symmetry. Charged formation energies have Kumagai and Oba's correction, with r²SCAN's static permittivity and its slope in the strain. Their dipoles take the band edge's own slope, in place of the program's estimated offset. A barrier is a plain difference of energies.", "known_error": "This kind missed its check against measurements. The main methods missed five measured migration volumes, all small, by 93% of their mean size on average. Only one was in a host with a gap, germanium, where r²SCAN has the right sign but over twice the size. No saddle's anisotropy was checked. A migration volume can depend on the supercell's size, mostly in oxides and Ge. In r²SCAN a larger supercell changed 13 of 77 migration volumes by over 10% and 0.5 Å³, with a median of 19% among those. Ten of them were among the 32 in oxides, and two among the five in Ge.", "definitions": "Strain and stress are positive in tension. The conventional cell's a lies along x and its b in the plane of x and y, and tensors are listed as xx, yy, zz, yz, xz and xy. The elastic dipole is minus the formation energy's slope in the strain, with the atoms' chemical potentials fixed. The relaxation volume is that energy's slope in the pressure, where 1 Å³ is 6.24 meV/GPa. It's the crystal's change of volume at a fixed number of sites. An atom's listed neighbours are only its nearest, and may leave out bonds that are over about a tenth longer. A charged defect's values depend on where its electrons go, and have the Fermi level tied to the valence band's top unless they name the conduction band. Where a strain splits either edge, dipoles and slopes take its mean. The barrier is the saddle's energy over the lowest form's, which needn't lie beside it, and leaves out the defect's formation. The migration dipole is the saddle's less the mean over the lowest form's orientations, and a positive migration volume means that pressure raises the barrier. Under biaxial strain the crystal is a film on the named plane with a free face, and under uniaxial stress a bar along the named direction with free sides, both by linear elasticity. Slopes are for the printed orientation under each equivalent plane or direction. The series takes at each sign the one that lowers the energy most, as if the defect could turn, and does so for the form and the saddle separately, so it gives the easiest copy of this hop, which needn't be enough for long-range travel. The barrier's slopes hold only while a strain splits the lowest form's orientations by less than kT.", "notes": ["This charge needn't be the stable one at a given Fermi level."], "host_crystal": {"space_group": "F-43m", "a_b_c_Å": {"r²SCAN": [5.547, 5.547, 5.547], "HSE06": [5.551, 5.551, 5.551], "PBEsol": [5.54, 5.54, 5.54]}, "volume_per_atom_Å3": {"r²SCAN": 21.33, "HSE06": 21.38, "PBEsol": 21.25}, "bulk_modulus_GPa": {"r²SCAN": 84, "HSE06": 85, "PBEsol": 81}, "elastic_constants_in_r²SCAN_GPa": {"C11": 149, "C12": 52, "C44": 77}, "band_gap_eV": {"r²SCAN": 0.77, "HSE06": 1.1, "PBEsol": 0.46}, "gap_under_pressure_meV_per_GPa": {"r²SCAN": -17.6, "HSE06": -17.6, "PBEsol": -19.4}}, "lowest_form": {"charge": 1, "net_spin_μB": 4, "structure_in_r²SCAN": {"point_group_within_0.04_Å": "3m", "in_words": "One Mn lies between the sites, with 4 Si at 2.41 to 2.50 Å and 6 Ge at 2.79 to 2.85 Å. The largest moments, in μB, are 3.39 on Mn.", "nearest_atoms_Å": ["Mn 0.00 0.00 0.00", "Si -1.39 -1.39 1.39", "Si 1.43 -1.47 -1.43", "Si -1.47 1.43 -1.42", "Si 1.43 1.43 1.47", "Ge 2.79 0.01 0.00", "Ge 0.01 2.79 0.00", "Ge 0.01 0.00 -2.79", "Ge 0.01 -2.84 -0.01", "Ge -2.85 0.01 -0.01", "Ge 0.01 0.01 2.84"]}, "Bader_charges_and_volumes_in_r²SCAN": "Mn +0.63 e and 12.5 Å³; the perfect host's Ge -0.35 e and 23.4 Å³; the perfect host's Si +0.35 e and 19.2 Å³", "elastic_dipole_eV": {"r²SCAN": [4.5, 4.5, 4.5, 0.4, 0.4, -0.4], "HSE06": [5.1, 5.1, 5.1, 0.5, 0.5, -0.5], "PBEsol": [3.1, 3.1, 3.1, 0.0, 0.0, 0.0]}, "relaxation_volume_Å3": {"r²SCAN": 8.6, "HSE06": 9.5, "PBEsol": 6.2}, "relaxation_volume_with_the_Fermi_level_at_the_conduction_band_Å3": {"r²SCAN": 5.8, "HSE06": 6.7, "PBEsol": 3.1}}, "saddle": {"charge": 1, "net_spin_μB": 4, "structure_in_r²SCAN": {"point_group_within_0.04_Å": "m", "in_words": "One Mn lies between the sites, with 3 Si at 2.41 to 2.51 Å and 3 Ge at 2.43 to 2.48 Å. The largest moments, in μB, are 3.40 on Mn.", "nearest_atoms_Å": ["Mn 0.00 0.00 0.00", "Si 0.55 -2.27 -0.60", "Si -2.27 0.55 -0.60", "Ge 2.11 -0.80 0.91", "Ge -0.80 2.11 0.91", "Ge -0.90 -0.90 -2.13", "Si 0.63 0.63 2.35"]}, "Bader_charges_and_volumes_in_r²SCAN": "Mn +0.57 e and 13.2 Å³", "elastic_dipole_eV": {"r²SCAN": [8.0, 8.0, 6.9, 1.4, 1.4, 1.5], "HSE06": [8.2, 8.2, 7.9, 2.1, 2.1, 1.3], "PBEsol": [7.1, 7.1, 5.1, 0.1, 0.1, 1.4]}, "relaxation_volume_Å3": {"r²SCAN": 14.5, "HSE06": 15.3, "PBEsol": 12.8}, "relaxation_volume_with_the_Fermi_level_at_the_conduction_band_Å3": {"r²SCAN": 11.6, "HSE06": 12.4, "PBEsol": 9.7}}, "hop": {"largest_moves_between_its_ends": "Mn by (1.4, 1.4, -1.4) Å", "barrier_eV": {"r²SCAN": 0.5, "HSE06": 0.53, "PBEsol": 0.54}, "migration_dipole_eV": {"r²SCAN": [3.5, 3.5, 2.3, 1.4, 1.4, 1.5], "HSE06": [3.2, 3.2, 2.8, 2.1, 2.1, 1.3], "PBEsol": [4.0, 4.0, 2.0, 0.1, 0.1, 1.4]}, "migration_volume_Å3": {"r²SCAN": 5.9, "HSE06": 5.7, "PBEsol": 6.6}, "slopes_of_the_barrier": {"meV_per_%_of_biaxial_strain": {"(0 0 1)": {"r²SCAN": -53, "HSE06": -43, "PBEsol": -65}, "(0 1 0), (1 0 0)": {"r²SCAN": -34, "HSE06": -37, "PBEsol": -30}}, "meV_per_%_of_strain_under_uniaxial_stress": {"[1 1 0]": {"r²SCAN": -41, "HSE06": -34, "PBEsol": -46}, "[1 -1 0]": {"r²SCAN": -10, "HSE06": -7, "PBEsol": -16}, "[1 0 -1], [0 1 -1]": {"r²SCAN": -2, "HSE06": 4, "PBEsol": -13}, "[0 1 1], [1 0 1]": {"r²SCAN": -30, "HSE06": -40, "PBEsol": -15}}}, "classical_rates_with_an_assumed_prefactor_of_1e13_per_s": {"at_400_°C": {"log10_of_hops_per_s": {"r²SCAN": 9.2, "HSE06": 9.0, "PBEsol": 9.0}, "factor_at_1_GPa_of_pressure": {"r²SCAN": 0.53, "HSE06": 0.54, "PBEsol": 0.49}, "range_of_the_methods_in_decades": 0.3}, "at_1000_°C": {"log10_of_hops_per_s": {"r²SCAN": 11.0, "HSE06": 10.9, "PBEsol": 10.9}, "factor_at_1_GPa_of_pressure": {"r²SCAN": 0.72, "HSE06": 0.72, "PBEsol": 0.69}, "range_of_the_methods_in_decades": 0.1}}}, "agreement_of_the_methods": "Each of the defect's volumes and slopes has 3 methods. Of the 11 that aren't close to zero, they differ on the sign of 1 (the uniaxial slope for the barrier on [1 0 -1]), and their range is a median 34% of the largest size.", "series_in_r²SCAN": {"hydrostatic_pressure": {"volume_change_%": [-1.5, 0.0, 1.5], "pressure_GPa": [1.31, 0.0, -1.22], "lowest_form": {"mean_distance_from_Mn_to_its_4_nearest_Si_Å": [2.464, 2.473, 2.483]}, "saddle": {"mean_distance_from_Mn_to_its_3_nearest_Si_Å": [2.413, 2.441, 2.474]}, "barrier_eV": [0.55, 0.502, 0.458]}, "biaxial_strain_on_(0 0 1)_unless_another_is_named": {"strain_%": [-2.0, -1.0, 0.0, 1.0, 2.0], "stress_GPa": [-3.53, -1.7, 0.0, 1.59, 3.06], "volume_change_per_unit_strain": 1.3, "lowest_form": {"mean_distance_from_Mn_to_its_4_nearest_Si_Å": [2.458, 2.465, 2.473, 2.481, 2.489]}, "saddle": {"plane": ["(0 1 0)", "(0 1 0)", null, "(0 0 1)", "(0 0 1)"], "mean_distance_from_Mn_to_its_3_nearest_Si_Å": [2.408, 2.416, 2.441, 2.487, 2.498]}, "barrier_eV": [0.58, 0.544, 0.502, 0.472, 0.456]}, "uniaxial_stress_along_[1 1 0]_unless_another_is_named": {"strain_%": [-1.0, 0.0, 1.0], "stress_GPa": [-1.63, 0.0, 1.55], "volume_change_per_unit_strain": 0.63, "lowest_form": {"direction": ["[1 1 0]", null, "[1 -1 0]"], "mean_distance_from_Mn_to_its_4_nearest_Si_Å": [2.47, 2.473, 2.478]}, "saddle": {"direction": ["[1 0 -1]", null, "[1 1 0]"], "mean_distance_from_Mn_to_its_3_nearest_Si_Å": [2.421, 2.441, 2.465]}, "barrier_eV": [0.509, 0.502, 0.469]}}, "run_times": ["r²SCAN relaxation and search for lower states of the perfect supercell, in the DFT code (256 atoms): 176 s on 32 vCPUs (AMD EPYC).", "r²SCAN relaxation and search for lower states, in the DFT code (257 atoms): 859 s on 32 vCPUs (AMD EPYC).", "r²SCAN relaxations and searches for lower states under strain of the perfect supercell, in the DFT code, 6 runs (256 atoms): 311 to 616 s each on 32 vCPUs (AMD EPYC, Intel Xeon).", "r²SCAN relaxations and searches for lower states under strain, in the DFT code (257 atoms): 8,074 s on 32 vCPUs (Intel Xeon).", "r²SCAN saddle search and search for lower states, in the DFT code (257 atoms): 6,898 s on 32 vCPUs (Intel Xeon).", "r²SCAN saddle searches and searches for lower states under strain, in the DFT code (257 atoms): 16,410 s on 32 vCPUs (Intel Xeon).", "HSE06 relaxation and search for lower states of the perfect supercell, in the DFT code (256 atoms): 55 s on one H200.", "HSE06 relaxation and search for lower states, in the DFT code (257 atoms): 3,129 s on 32 vCPUs (AMD EPYC).", "HSE06 saddle search and search for lower states, in the DFT code (257 atoms): 22,101 s on 32 vCPUs (AMD EPYC 9755).", "PBEsol relaxation and search for lower states of the perfect supercell, in the DFT code (256 atoms): 169 s on 16 vCPUs (AMD EPYC).", "PBEsol relaxation and search for lower states, in the DFT code (257 atoms): 905 s on 16 vCPUs (Intel Xeon).", "PBEsol saddle search and search for lower states, in the DFT code (257 atoms): 1,085 s on 16 vCPUs (Intel Xeon)."]}